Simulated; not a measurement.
{"formula": "CuZn", "space_group": "Pm-3m", "property": "surface energy and work function", "of": {"face": "(1 1 1)", "termination": "half a plane of Cu, with Zn at 0.84 Å beneath it as cut"}, "method": {"name": "r²SCAN on a slab", "program": "dft", "known_error": "In our r²SCAN tests, work functions were 0.2 eV too low on average and up to 0.7 (37 faces of 16 crystals), and five elements' mean surface energies within 21% of measurement; compounds' are untested."}, "notes": ["The surface stress is rough: in our test on one face of a metal, it went from 0.8 to 1.9 N/m with the mesh and the thickness.", "The cut leaves half of one plane on each side, and a face that ends in a whole plane can have very different values.", "The cut breaks 40.7 Cu–Zn (2.53 Å), 20.3 Cu–Cu (2.92 Å) and 20.3 Zn–Zn (2.92 Å) bonds per nm², for the two new faces together.", "The slab is bare and stoichiometric. A learned potential (PET-OMat) chose its cut and starting positions, from which r²SCAN relaxed it. A reconstruction may have been missed, and no other thickness was tried."], "caution": "The crystal's structure or ground state is in some doubt; see the notes after the results.", "values": {"surface_energy_J_per_m2": 1.52, "work_function_eV": 4.48, "tensile_surface_stress_averaged_over_directions_N_per_m": 1.9, "outer_atoms_move_out_from_slab_middle_A": {"Cu": -0.38}}, "structure": {"cell": {"a": 2.919}, "sites": [["Cu", "1a", 0, 0, 0], ["Zn", "1b", 0.5, 0.5, 0.5]], "relaxed_in": "r²SCAN", "starting_structure": "a measured one from the Crystallography Open Database", "slab": {"atoms": 36, "thickness_A": 15.2, "surface_cell": {"a": 4.13, "b": 7.15, "gamma": 90.0}}}, "ground_state": {"method": "r²SCAN", "program": "dft", "energy_above_hull_meV_per_atom": 2, "magnetic_order": "none"}, "notes_on_the_results": {"notes": ["Another cut of this face gives 1.65 J/m², as the mean of its two sides.", "Another cut of this face gives 1.6 J/m².", "The remaining notes are on the crystal's structure and ground state.", "Learned potentials relaxed some other structures of this formula and put them higher, and DFT didn't calculate them, so one may still be lower."]}, "run_times": {"this_property": ["The learned potential PET-OMat, first guess at the structure, which DFT may not use (2 atoms): 7 s on 4 vCPUs (AMD EPYC).", "The learned potential PET-OMat, screening and relaxations of candidate slabs, 3 runs (at most 112 atoms): from 17 s (1 face) to 99 s (7 faces) on 16 vCPUs (AMD EPYC), summing to 2.5 min.", "r²SCAN relaxation in a fixed cell, 6 runs (cell with vacuum): from 9 s (10 atoms, 169 k-points, 4 steps) to 70 s (36 atoms, 54 k-points, 7 steps) on 16 vCPUs (AMD EPYC), summing to 3.2 min.", "r²SCAN single point, 5 runs (cell with vacuum): from 20 s (18 atoms, 196 k-points) to 74 s (36 atoms, 112 k-points) on 16 vCPUs (AMD EPYC), summing to 3.4 min.", "r²SCAN single point, 6 runs: from 11 s (2 atoms, 8,303 k-points) to 59 s (4 atoms, 4,368 k-points) on 4 vCPUs (AMD EPYC), summing to 2.7 min.", "Together these used 2.6 vCPU-hours.", "These runs were for 6 cuts of its faces together."]}}